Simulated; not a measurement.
{"formula": "FeIrP", "space_group": "F-43m", "property": "magnetic ground state among collinear orders", "method": {"name": "r²SCAN", "program": "dft", "known_error": "On metals of V to Ni other than oxides and halides in our tests, it told rightly whether a magnet has a net moment or is an antiferromagnet in 82 of 96, made strong magnets' net moments 14% too large on average, and gave moments to 13 of 22 that have no magnetic order. Its competing phases and elements may have used any of our builds. Put on one zero, their energies agreed within 0.13 meV per atom in nine of ten, but about one magnetic run in fifty ended in another state."}, "notes": ["The moments are spins alone, and a site's is that within a sphere whose radius is about 0.4 of its atom's shortest bond.", "The values with spin–orbit coupling rest on a further run, with no atom moved and the spins started along c. All the others leave it out.", "r²SCAN puts the magnetic metals Cr, Fe and Co too low in energy beside many of their compounds, so one that has been made can seem unstable, most of all where that element is among its competing phases.", "Plain r²SCAN's moments in the antiferromagnetic metals that we tested were about right where the measured ones are large, but 1 to 2 μB too high where those are about 2 μB or less. Plain r²SCAN also gives moments, small or large, to many metals that have no magnetic order."], "caution": "Some of these results are doubtful; see the notes after them.", "structure": {"cell": {"a": 5.431}, "sites": [["Fe", "4a", 0, 0, 0], ["Ir", "4b", 0.5, 0.5, 0.5], ["P", "4c", 0.25, 0.25, 0.25]], "relaxed_in": "r²SCAN", "starting_structure": "a calculated one from the Alexandria database"}, "values": {"magnetic_order": "antiferromagnetic", "kind_of_order_is_decided_in_this_method": true, "net_moment_μB_per_formula_unit": 0.0, "site_moments_μB": {"Fe": [2.03, -2.03]}, "with_spin_orbit": {"sizes_of_spin_moments_μB": {"Fe": 2.02}}, "without_it_on_the_same_k_points": {"sizes_of_spin_moments_μB": {"Fe": 2.03}}, "list_of_orders": [{"order": "the ground state's order (spins opposed in half of the Fe–Fe pairs at 3.82 Å and all at 5.40 Å)", "energy_meV_per_magnetic_atom": -36}, {"order": "parallel spins", "energy_meV_per_magnetic_atom": 0}, {"order": "spins opposed in 1/3 of the Fe–Fe pairs at 3.82 Å and 1/3 at 5.40 Å", "energy_meV_per_magnetic_atom": 7.6}, {"order": "spins opposed in 2/3 of the Fe–Fe pairs at 3.82 Å and none at 5.40 Å", "energy_meV_per_magnetic_atom": 34}]}, "ground_state": {"method": "r²SCAN", "program": "dft", "energy_above_hull_meV_per_atom": 204}, "notes_on_the_results": {"notes": ["By their coarse meshes of k-points, the list's energies can be several meV off.", "Another structure of this formula, one built by analogy with a form of FeCoP, in space group Pnma, lies 67 meV per atom below the crystal.", "Spins are opposed in half of the Fe–Fe pairs at 3.84 Å and in all at 5.43 Å. The spins form alternating (111) layers, 3.1 Å apart.", "This is the lowest state found from nine collinear starts. The list's distances and energies, per Fe, are from rougher runs with fewer k-points, on the structure relaxed from parallel spins. With the two compared states relaxed and with the full k-points, this state lies 52 meV per Fe below parallel spins. The list leaves out further states, from +41 up.", "In its magnetic order, a distortion strains the crystal by up to 1.0% and shifts atoms by up to 0.01 Å, which is averaged out in the structure that is given."]}}